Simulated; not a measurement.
{"series": "NbCl5* → NbCl4* + Cl* on NbSi₂(10-12)", "what_changes": "the layer that covers the face", "about": "These values are gathered from the members' own records, and the series may have further members that aren't given here. A pair of members is compared in the methods that have both. The methods disagree on it if two put it in opposite orders, each by more than any stated margin, and it's otherwise too close to tell if one is within that margin. Signs are counted likewise. A percentage is null where the mean size is within the margin. Agreement between methods doesn't show that they're right.", "quantities": [{"quantity": "the top above the free molecule, in eV", "methods_and_checks": ["Plane-wave PAW DFT. rev-vdW-DF2 made the structures and vibrations, from starts that learned potentials proposed, and r²SCAN+rVV10, optB88-vdW and RPBE are single points on those structures. optB88-vdW is close kin to rev-vdW-DF2, so their agreement shows little. RPBE has no dispersion, so it binds large fragments too weakly, to the slab and to each other. A star marks what is adsorbed. Energies are electronic, with no zero-point energy unless they say so. PET-MAD ran with D3 dispersion. A covered cell keeps its whole layer, and no barrier to getting through that is counted. Against 15 barriers of small molecules on Ru, Rh, Ir and NiAl, derived from measurements (three are those of functionals that match molecular beams, one of them RPBE), the mean absolute error was 0.41 eV (46% of the mean size) in rev-vdW-DF2, 0.50 (55%) in r²SCAN+rVV10, 0.35 (39%) in optB88-vdW and 0.16 (18%) in RPBE. On average rev-vdW-DF2 put the 7 from the gas 0.56 eV (77%) too low, the 5 splittings on the surface 0.29 eV (31%) too low and the 3 recombinations 0.28 eV (22%) too high. In rev-vdW-DF2, 29 differences between them of over 0.2 eV (0.87 on average) were 58% off, and 86% had the right sign. So rev-vdW-DF2 missed our pass mark (0.2 eV and 25%, with differences under 50% off and 85% right in sign). RPBE met it. Trends between faces are barely tested. No measured case had a halogen, a precursor or a large ligand, or was on Mo or a silicide. That check is of clean faces. Among spectators only two values were checked, water's binding among O on Ru and CO's barrier to burning among O on Rh (with 0.44 of a layer, against the measured 0.5), and the mean absolute error was 0.18 eV (20% of the mean size) in rev-vdW-DF2, 0.33 (37%) in r²SCAN+rVV10, 0.18 (21%) in optB88-vdW and 0.27 (30%) in RPBE. These are too few for a pass."], "members": [{"member": "none", "rev-vdW-DF2": -2.22, "r²SCAN+rVV10": -2.57, "optB88-vdW": -2.19, "RPBE": -0.52}, {"member": "N(CH3)2*, 5 in the cell, or 3.3 a nm²", "note": "Its own record lists doubts. ", "rev-vdW-DF2": -1.37, "r²SCAN+rVV10": -1.5, "optB88-vdW": -1.39, "RPBE": 1.36}, {"member": "I*, 8 in the cell, or 5.2 a nm²", "note": "On the lowest proposed path DFT couldn't converge this step's saddle, so the barrier is only an estimate, which may be too high or too low. Its own record lists doubts.", "rev-vdW-DF2": -0.53, "r²SCAN+rVV10": -0.62, "optB88-vdW": -0.72, "RPBE": 0.62}, {"member": "CH3*, 10 in the cell, or 6.5 a nm²", "note": "Its own record lists doubts. ", "rev-vdW-DF2": 0.07, "r²SCAN+rVV10": 0.06, "optB88-vdW": 0.09, "RPBE": 3.06}, {"member": "Cl*, 12 in the cell, or 7.8 a nm²", "note": "Its own record lists doubts. ", "rev-vdW-DF2": 1.9, "r²SCAN+rVV10": 2.03, "optB88-vdW": 1.98, "RPBE": 5.21}, {"member": "H*, 15 in the cell, or 9.8 a nm²", "note": "Its own record lists doubts. ", "rev-vdW-DF2": -1.27, "r²SCAN+rVV10": -1.05, "optB88-vdW": -1.23, "RPBE": 0.78}, {"member": "Si*, 21 in the cell, or 13.7 a nm²", "note": "Its own record lists doubts. ", "rev-vdW-DF2": -1.4, "r²SCAN+rVV10": -1.45, "optB88-vdW": -1.61, "RPBE": -0.28}, {"member": "Nb*, 26 in the cell, or 16.9 a nm²", "note": "On the lowest proposed path DFT couldn't converge this step's saddle, so the barrier is only an estimate, which may be too high or too low. Its own record lists doubts. ", "rev-vdW-DF2": -6.75, "r²SCAN+rVV10": -7.32, "optB88-vdW": -6.64, "RPBE": -4.58}], "agreement": {"margin": 0.05, "all methods but RPBE": {"on_each_member's_sign": {"agree": 8, "disagree": 0}, "on_each_pair's_order": {"agree": 27, "disagree": 0, "too_close_to_tell": 1}}, "all methods": {"on_each_member's_sign": {"agree": 5, "disagree": 3}, "on_each_pair's_order": {"agree": 24, "disagree": 3, "too_close_to_tell": 1}}, "r²SCAN+rVV10 against rev-vdW-DF2": {"on_each_member's_sign": {"agree": 8, "disagree": 0}, "on_each_pair's_order": {"agree": 27, "disagree": 0, "too_close_to_tell": 1}, "mean_difference": -0.106, "mean_absolute_difference_as_percent_of_the_mean_size": 10.0, "mean_absolute_difference_in_changes_between_members_as_percent_of_their_mean_size": 11.1}, "optB88-vdW against rev-vdW-DF2": {"on_each_member's_sign": {"agree": 8, "disagree": 0}, "on_each_pair's_order": {"agree": 27, "disagree": 0, "too_close_to_tell": 1}, "mean_difference": -0.0175, "mean_absolute_difference_as_percent_of_the_mean_size": 4.5, "mean_absolute_difference_in_changes_between_members_as_percent_of_their_mean_size": 5.1}, "RPBE against rev-vdW-DF2": {"on_each_member's_sign": {"agree": 5, "disagree": 3}, "on_each_pair's_order": {"agree": 24, "disagree": 3, "too_close_to_tell": 1}, "mean_difference": 2.15, "mean_absolute_difference_as_percent_of_the_mean_size": 111.0, "mean_absolute_difference_in_changes_between_members_as_percent_of_their_mean_size": 37.1}}}]}